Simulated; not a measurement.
{"formula": "Ta5Mn24", "space_group": "I-43m", "property": "electric field gradients and quadrupole couplings", "method": {"name": "r²SCAN", "program": "dft", "known_error": "In our tests on 74 crystals, none a known magnet or with a U, 83 quadrupole couplings lay typically 10% from the measured ones, but small ones can be far off, and in four salts with nearly degenerate d orbitals Fe's Mössbauer splittings were mostly 1.6 to 3 times too large."}, "notes": ["The gradients are for atoms at rest. Vzz is the tensor's principal value of largest size. A coupling is the size of eQVzz/h, for the isotope's tabulated quadrupole moment Q (Stone, IAEA, INDC(NDS)-0833, 2021). A site's number counts its element's sites in the structure's order.", "Spin–orbit coupling is left out, which can move the gradients at and beside Ta. In our tests it moved some heavy elements' by next to nothing, and Bi's in Bi₂Se₃ by over half.", "The remaining notes are on the crystal's structure and ground state.", "r²SCAN can give a metal moments that are too large, or that the real one lacks, and can choose the wrong order.", "r²SCAN's large moments on Mn made several metals' volumes over 5% too large in our tests."], "caution": "Some of these results are doubtful; see the notes after them.", "values": {"sites": {"Ta1": {"Vzz_1e21_V_per_m2": -7.17, "asymmetry": 0.0, "isotope": "181Ta", "quadrupole_coupling_size_MHz": 549, "highest_NQR_line_MHz": 118}, "Ta2": {"Vzz_1e21_V_per_m2": 5.72, "asymmetry": 0.66, "isotope": "181Ta", "quadrupole_coupling_size_MHz": 439, "highest_NQR_line_MHz": 89.7}, "Mn1": {"Vzz_1e21_V_per_m2": -1.77, "asymmetry": 0.6, "isotope": "55Mn", "quadrupole_coupling_size_MHz": 14.1, "highest_NQR_line_MHz": 3.99}, "Mn2": {"Vzz_1e21_V_per_m2": -2.66, "asymmetry": 0.47, "isotope": "55Mn", "quadrupole_coupling_size_MHz": 21.2, "highest_NQR_line_MHz": 6.12}}}, "structure": {"cell": {"a": 9.361}, "sites": [["Ta", "2a", 0, 0, 0], ["Ta", "8c", 0.1821, 0.1821, 0.1821], ["Mn", "24g", 0.0907, 0.0907, 0.7199], ["Mn", "24g", 0.1414, 0.1414, 0.4691]], "relaxed_in": "r²SCAN", "starting_structure": "a calculated one from the Alexandria database"}, "ground_state": {"method": "r²SCAN", "program": "dft", "energy_above_hull_meV_per_atom": 57, "magnetic_order": "antiferromagnetic"}, "notes_on_the_results": {"notes": ["By Löwdin's projections, Mn1's d orbitals hold 5.72 electrons, and dxy + dx²−y² − (dxz + dyz)/2 − dz² is −0.04, with z along the axis of Vzz; Mn2's d orbitals hold 5.65 electrons, and dxy + dx²−y² − (dxz + dyz)/2 − dz² is −0.08, with z along the axis of Vzz. These counts move charge from anions to cations, so they compare only between sites with like neighbours, and to about 0.03 electron. A positive imbalance makes Vzz more positive, but uneven p orbitals, which aren't counted, often outweigh it.", "At Ta1 and Ta2, a coarser mesh of k-points may change the gradient by up to a quarter, or by 0.04 × 10²¹ V/m² where it is small.", "The gradients are those of the magnetic state, whose order, uneven filling of the orbitals or slight distortion can give a site a gradient or an asymmetry that the structure's symmetry forbids. Where it makes a site's atoms differ, the largest is given. Vzz runs from −1.77 to +1.37 at Mn1 and from −2.66 to +0.39 at Mn2. An NQR line leaves out the hyperfine field of that order, which would split it.", "The remaining notes are on the crystal's structure and ground state.", "In its magnetic order, a distortion strains the crystal by up to 0.5% and shifts atoms by up to 0.06 Å, which is averaged out in the structure that is given."]}, "run_times": {"this_property": ["r²SCAN single point with electric field gradients, 2 runs (29 atoms, spin-polarised): 2.7 min (256 k-points) and 3.1 min (5×5×5 k-mesh) on 16 vCPUs.", "r²SCAN single point (29 atoms, 6×6×6 k-mesh, spin-polarised): 2.4 min on 16 vCPUs (AMD EPYC).", "Together these used 2.2 vCPU-hours."]}}